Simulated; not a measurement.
{"formula": "Ti6PdIn", "space_group": "Pm-3", "property": "Bader charges", "method": {"name": "r²SCAN, with Bader's analysis of the density", "program": "our DFT code", "known_error": "In our tests on over 100 crystals, our DFT code's and VASP's mean charges of an element differed by 0.01 e in the median, and by about 0.3 e at most, in perchlorates, where our DFT code's match a calculation with all the electrons."}, "notes": ["A Bader charge is not an oxidation state: in a salt it's usually smaller, and in an alloy it also counts how the atoms share the space.", "Our own script averages the atoms' charges, and gives any maximum of the density on a bond between two like atoms of a non-metal or metalloid to those atoms.", "Electrons between the atoms, as in an electride, count as an atom's unless the density has a maximum there."], "caution": "The crystal's structure or ground state is in some doubt; see the notes after the results.", "values": {"mean_charges_e": {"Ti": 0.68, "Pd": -2.36, "In": -1.7}, "mean_basin_volumes_Å3": {"Ti": 13.8, "Pd": 26.5, "In": 26.5}}, "structure": {"cell": {"a": 5.143}, "sites": [["Ti", "6f", 0.2402, 0, 0.5], ["Pd", "1a", 0, 0, 0], ["In", "1b", 0.5, 0.5, 0.5]], "relaxed_in": "r²SCAN", "starting_structure": "a calculated one from the Open Quantum Materials Database"}, "ground_state": {"method": "r²SCAN", "program": "our DFT code", "energy_above_hull_meV_per_atom": 24, "magnetic_order": "antiferromagnetic"}, "notes_on_the_results": {"notes": ["The remaining notes are on the crystal's structure and ground state.", "DFT often gives a metal weak moments that the real one lacks, so this one's may not be real."]}, "run_times": {"this_property": ["Our DFT code, r²SCAN single point with Bader charges (16 atoms, 7×7×7 k-mesh, spin-polarised): 42 s on 16 vCPUs (AMD EPYC)."]}}